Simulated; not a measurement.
{"formula": "Sr3Zn2In2", "space_group": "C2/m", "property": "electric field gradients and quadrupole couplings", "method": {"name": "r²SCAN", "program": "dft", "known_error": "In our tests on 74 crystals, 83 quadrupole couplings of various elements lay typically 10% from the measured ones, and within 25% four times in five, though small ones can be far off."}, "notes": ["The gradients are for atoms at rest. Vzz is the tensor's principal value of largest size. A coupling is the size of eQVzz/h, for the isotope's tabulated quadrupole moment Q (Stone, IAEA, INDC(NDS)-0833, 2021). A site's number counts its element's sites in the structure's order.", "Spin–orbit coupling is left out, which can move the gradients at and beside In. In our tests it moved some heavy elements' by next to nothing, and Bi's in Bi₂Se₃ by over half."], "caution": "Some of these results are doubtful; see the notes after them.", "structure": {"cell": {"a": 12.457, "b": 4.344, "c": 8.683, "beta": 112.27}, "sites": [["Sr", "2a", 0, 0, 0], ["Sr", "4i", 0.1883, 0, 0.6519], ["Zn", "4i", 0.3039, 0, 0.0624], ["In", "4i", 0.4753, 0, 0.6664]], "relaxed_in": "r²SCAN", "starting_structure": "a calculated one from the Alexandria database"}, "values": {"sites": {"Sr1": {"Vzz_1e21_V_per_m2": -2.82, "asymmetry": 0.26, "isotope": "87Sr", "quadrupole_coupling_size_MHz": 20.8, "highest_NQR_line_MHz": 3.45}, "Sr2": {"Vzz_1e21_V_per_m2": -2.22, "asymmetry": 0.6, "isotope": "87Sr", "quadrupole_coupling_size_MHz": 16.3, "highest_NQR_line_MHz": 2.64}, "Zn": {"Vzz_1e21_V_per_m2": 6.42, "asymmetry": 0.52, "isotope": "67Zn", "quadrupole_coupling_size_MHz": 18.9, "highest_NQR_line_MHz": 5.42}, "In": {"Vzz_1e21_V_per_m2": -12.2, "asymmetry": 0.84, "Vzz_axis": "towards a neighbouring Zn", "isotope": "115In", "quadrupole_coupling_size_MHz": 229, "highest_NQR_line_MHz": 35.8}}}, "ground_state": {"method": "r²SCAN", "program": "dft", "energy_above_hull_meV_per_atom": 31, "magnetic_order": "none"}, "notes_on_the_results": {"notes": ["By Löwdin's projections, In's p orbital along the axis of Vzz holds 1.00 electrons, and the two across it 0.75 each on average. These counts move charge from anions to cations, so they compare only between sites with like neighbours, and to about 0.03 electron. In our tests such counts followed large changes of a gradient, but not always those of about 10%.", "At Sr1, Sr2 and Zn, a coarser mesh of k-points may change the gradient by up to a quarter, or by 0.04 × 10²¹ V/m² where it is small.", "Where the asymmetry is near 1, Vzz's sign and axis say little."]}, "run_times": {"this_property": ["r²SCAN single point with electric field gradients, 2 runs (7 atoms): 14 s (972 k-points) and 27 s (1,920 k-points) on 16 vCPUs (AMD EPYC).", "r²SCAN single point (7 atoms, 480 k-points): 13 s on 16 vCPUs (AMD EPYC).", "Together these used 14 vCPU-minutes."]}}